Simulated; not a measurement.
{"formula": "BiCuPtS3", "space_group": "P2_12_12_1", "property": "point defect", "of": {"defect": "interstitial H"}, "method": {"name": "HSE06 supercell at one k-point, with the atoms held where r²SCAN left them after a search in PBEsol, and corrected for its size", "program": "VASP 6.6.1, with our DFT code for the band gap and the permittivities, and pydefect 0.10.1 for the correction", "known_error": "Hydrogen's levels were 0.09 eV from measured ones on average in eight semiconductors."}, "notes": ["Charges from +1 to −1 were calculated, in a supercell of 96 atoms whose images lie 12.6 Å apart. There, at one mean-value k-point, away from Γ, VASP relaxed twelve defect structures with PBEsol, and then, with r²SCAN, the best at each charge that the defect held. A relaxation stops, often at its first step in the second functional, once it is predicted to gain under 4 meV more in the first or 8 meV in the second, and that gain is counted. One that runs out of steps may have up to 50 meV left. The size correction (after Kumagai and Oba) uses a static permittivity of 26 to 30 by axis.", "Only its likeliest places were calculated, so a lower one may have been missed. Only the nearest neighbours are listed, so longer bonds may be left out.", "The remaining notes are on the crystal's structure and ground state.", "The ground state's band edges weren't searched for again with spin–orbit coupling, so its gap with that may be too wide. The ground state's two gaps alone don't show whether spin–orbit coupling has inverted the bands.", "r²SCAN puts Cu's and Ag's filled d levels too high, so such a compound's gap is typically 0.6 to 1.1 eV too narrow, and can close.", "With spin–orbit coupling a gap in r²SCAN is usually too narrow, unless the bands are inverted, so it needn't be nearer the real one than the gap without."], "structure": {"cell": {"a": 4.951, "b": 7.755, "c": 12.642}, "sites": [["Bi", "4a", 0.0901, 0.1191, 0.1307], ["Cu", "4a", 0.0226, 0.119, 0.4389], ["Pt", "4a", 0.0049, 0.6324, 0.7496], ["S", "4a", 0.2342, 0.6357, 0.9127], ["S", "4a", 0.2392, 0.1266, 0.9109], ["S", "4a", 0.2379, 0.3809, 0.704]], "relaxed_in": "r²SCAN", "starting_structure": "a calculated one from the Materials Project"}, "values": {"host_band_gap_eV": 1.28, "stable_charges": [1, -1], "transition_levels": [{"charges": "+1/-1", "above_valence_band_eV": 1.12, "below_conduction_band_eV": 0.16}]}, "ground_state": {"method": "r²SCAN", "program": "our DFT code", "energy_above_hull_meV_per_atom": 0, "magnetic_order": "none"}, "notes_on_the_results": {"notes": ["VASP then ran HSE06 on three of the defect's structures and on the perfect cell, with the atoms held. Those are the states that were stable in r²SCAN or might become so, and the hybrid hasn't tested any other charge. The valence-band top is the perfect cell's highest level, moved by r²SCAN's step from its k-point to the true top, and the gap of 1.3 eV is HSE06's by our DFT code. These values leave out spin–orbit coupling, which narrows the ground state's gap by 0.21 eV.", "As the Fermi level rises through the gap, the defect's charge goes from +1 to −1. (+1/−1) lies 1.12 eV above the valence-band top and 0.16 eV below the conduction-band bottom. It takes more than one electron at once (negative U), and there the charge 0 lies 0.15 eV higher by a hydrogen-like estimate.", "Counting from the valence-band top, the study from r²SCAN's energies, in the same gap, has (+1/−1) at 1.07 eV.", "At a charge of +1, it has 1 S at 1.38 Å, and one Cu atom has moved 0.8 Å away from it. At a charge of −1, it has 1 Pt at 1.70 Å and 1 Bi at 2.00 Å."]}, "run_times": {"this_property": ["Our DFT code, r²SCAN single point (24 atoms, 24 k-points): 28 s on 4 vCPUs (AMD EPYC).", "Our DFT code, HSE06 single point with band energies (24 atoms, 54 k-points, bands at 7 k-points): 7.6 min on 32 vCPUs (AMD EPYC).", "Our DFT code, r²SCAN single point with band energies (24 atoms, 48 k-points, bands at 4 k-points): 53 s on 4 vCPUs (AMD EPYC).", "Our DFT code, r²SCAN DFPT Γ-point phonons, permittivity and Born charges with their ground state (24 atoms, 96 k-points, 288-point k-mesh for the density and further k-points of its own for the field's response): 14 min on 16 vCPUs (AMD EPYC).", "pydefect, finite-size charge corrections, 14 runs: 2 to 3 s each on 4 vCPUs, summing to 30 s.", "Its runs, timed or not, include those on the perfect crystal, and the semilocal search for the defect's structures."]}}